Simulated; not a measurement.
{"formula": "FeCoIr2", "space_group": "I-4m2", "property": "plasma frequency and Fermi velocity", "method": {"name": "r²SCAN", "program": "The DFT code and BoltzTraP2 26.3.1", "known_error": "In our tests on 28 metals, its plasma frequencies missed the measured ones by 13% in the median and were mostly too high, most of all in the magnets Fe and FeSn, at 1.7 and 2.6 times the measured."}, "notes": ["BoltzTraP2 interpolated the bands from 851 irreducible k-points. The sums over the Fermi surface are at 300 K, without spin–orbit coupling. The plasma frequency is Drude's, unscreened. All electrons are taken to have one mean free path λ, which isn't calculated. Correlations that make electrons heavier are left out.", "These are the figures of the magnetic order that is given, and can change much with that order.", "The remaining notes are on the crystal's structure and ground state.", "r²SCAN puts the magnetic metals Cr, Fe and Co too low in energy beside many of their compounds, so one that has been made can seem unstable, most of all where that element is among its competing phases.", "r²SCAN can give a metal moments that are too large, or that the real one lacks, and can choose the wrong order."], "caution": "The crystal's structure or ground state is in some doubt; see the notes after the results.", "structure": {"cell": {"a": 3.71, "c": 7.499}, "sites": [["Fe", "2a", 0, 0, 0], ["Co", "2c", 0, 0.5, 0.25], ["Ir", "2b", 0, 0, 0.5], ["Ir", "2d", 0, 0.5, 0.75]], "relaxed_in": "r²SCAN", "starting_structure": "a calculated one from the Alexandria database"}, "values": {"plasma_frequency_eV": 4.61, "rms_fermi_velocity_1e5_m_per_s": 3.45, "resistivity_times_mean_free_path_1e-16_ohm_m2": 8.72, "lowest_plasma_frequency_eV": 4.17, "highest_plasma_frequency_eV": 4.82, "resistivity_times_mean_free_path_along_best_axis_1e-16_ohm_m2": 8.12, "resistivity_times_mean_free_path_along_worst_axis_1e-16_ohm_m2": 10.2, "spin_polarisation_of_current_percent": -6}, "ground_state": {"method": "r²SCAN", "program": "dft", "energy_above_hull_meV_per_atom": 101, "magnetic_order": "ferromagnetic", "kind_of_order_is_decided_in_this_method": false}, "notes_on_the_results": {"notes": ["The plasma frequency is 4.82 eV in the ab plane and 4.17 along c, with a root mean square of 4.61.", "The resistivity times λ is 8.12 × 10⁻¹⁶ Ω m² in the ab plane and 10.2 along c, with a harmonic mean of 8.72.", "The mean plasma frequency is 3.16 eV for the majority spin and 3.36 eV for the minority spin, which add in squares. In these sums the two spins have 0.33 and 0.55 states per eV and atom, with root-mean-square velocities of 3.87 and 3.17 × 10⁵ m/s. With one relaxation time, the current's spin polarisation is 6%, in favour of the minority spin.", "The remaining notes are on the crystal's structure and ground state.", "The magnetic order is undecided, since the lowest states are too close to rank with confidence."]}, "run_times": {"this_property": ["r²SCAN single point with band energies, 5 runs (4 atoms, 4,800 k-points, spin-polarised): from 22 s (bands at 330 k-points) to 26 s (bands at 851 k-points) on 16 vCPUs (AMD EPYC), summing to 1.9 min.", "BoltzTraP2, band interpolation and Boltzmann transport, 3 runs (4 atoms, 13 bands): from 11 s (153 irreducible k-points) to 22 s (851 irreducible k-points) on 4 vCPUs, summing to 46 s.", "Together these used 34 vCPU-minutes."]}}